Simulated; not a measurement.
{"formula": "C16H4N4Cl4", "space_group": "P-1", "property": "effective masses", "method": {"name": "r²SCAN+rVV10 without spin–orbit coupling or phonons, as the bare bands' conductivity masses, averaged over each edge's carriers at 300 K", "program": "The DFT code and BoltzTraP2 26.3.1", "known_error": "We have no test on crystals of molecules or on bands as narrow as its electrons', whose masses depend strongly on the functional, and whose real carriers often hop as small polarons."}, "notes": ["A carrier's mass is the harmonic mean over directions.", "The distance to the next band is the least at one k-point, among the states within 0.1 eV of the edge.", "Values are capped at 50 mₑ. A heavier mass is only rough, and the interpolation's noise can make it far too light.", "Coordinates of k are in the reciprocal axes of the conventional cell."], "caution": "Some of these results are doubtful; see the notes after them.", "structure": {"cell": {"a": 5.737, "b": 6.115, "c": 10.249, "alpha": 81.53, "beta": 76.63, "gamma": 81.67}, "sites": [["C", "2i", 0.093, 0.3786, 0.1596], ["C", "2i", 0.1049, 0.6693, 0.2933], ["C", "2i", 0.1153, 0.9313, 0.4184], ["C", "2i", 0.1225, 0.1071, 0.5033], ["C", "2i", 0.132, 0.369, 0.6288], ["C", "2i", 0.1399, 0.6571, 0.7644], ["C", "2i", 0.2117, 0.5403, 0.1882], ["C", "2i", 0.2497, 0.5324, 0.6608], ["H", "2i", 0.3892, 0.5709, 0.1297], ["H", "2i", 0.4274, 0.5641, 0.6026], ["N", "2i", 0.2346, 0.8265, 0.3182], ["N", "2i", 0.2504, 0.2527, 0.522], ["Cl", "2i", 0.2271, 0.2207, 0.031], ["Cl", "2i", 0.2931, 0.8556, 0.7992]], "relaxed_in": "r²SCAN+rVV10", "starting_structure": "a measured one from the Crystallography Open Database"}, "values": {"electron_mass_mₑ": 4.1, "electron_masses_by_direction_mₑ": {"at 10° from b": 1.7, "at 21° from a": 11, "at 10° from the normal to the ab plane": 23}, "electron_density_of_states_mass_mₑ": 5.0, "effective_density_of_conduction_states_at_300_K_per_cm3": 2.8e+20, "conduction_bottom_at": "zone-boundary point k = (0.5, 0, 0.5)", "distance_to_the_next_conduction_band_eV": 1.03, "hole_mass_mₑ": 1.5, "hole_masses_by_direction_mₑ": {"at 24° from [011]": 0.56, "at 4° from [01−1]": 4.4, "normal to the bc plane": "over 50"}, "hole_density_of_states_mass_mₑ": 5.0, "effective_density_of_valence_states_at_300_K_per_cm3": 2.8e+20, "valence_top_at": "zone-boundary point k = (0.5, 0, 0)", "distance_to_the_next_valence_band_eV": 0.25}, "ground_state": {"method": "r²SCAN+rVV10", "program": "dft", "energy_above_hull_meV_per_atom": 316, "magnetic_order": "none"}, "notes_on_the_results": {"notes": ["Holes, whose edge lies at the zone-boundary point k = (0.5, 0, 0): 0.56 mₑ at 24° from [011], 4.43 at 4° from [01−1] and 86 normal to the bc plane, with a harmonic mean of 1.48. Their density-of-states mass, with all bands and valleys, is 4.97 mₑ. At the edge's own wavevector, the next band lies 0.37 eV lower. Among the states within 0.1 eV of the edge, that vertical distance falls to about 0.25 eV.", "HSE06 puts the valence top at Γ, so the holes' masses may differ from these.", "The remaining notes are on the crystal's structure and ground state.", "In our tests on crystals of molecules, so narrow a gap in r²SCAN+rVV10 was typically 25 to 40% narrower than HSE06's, which may itself be too narrow."]}, "run_times": {"this_property": ["r²SCAN+rVV10 single point with band energies, 5 runs (28 atoms, 32 k-points): from 10 s (bands at 266 k-points) to 19 s (bands at 320 k-points) on 16 vCPUs (AMD EPYC), summing to 69 s.", "BoltzTraP2, band interpolation and Boltzmann transport (28 atoms, 4 bands, 606 irreducible k-points): 10 s on 4 vCPUs (AMD EPYC).", "Together these used 19 vCPU-minutes."]}}